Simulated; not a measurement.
{"formula": "CrO2", "space_group": "P4_2/mnm", "property": "orbital make-up of the electronic states", "method": {"name": "r²SCAN+U (U = 1 eV on Cr), with Löwdin's projections of the states", "program": "our DFT code", "known_error": "In our tests on eleven compounds of Cr to Ni, VASP's U, which acts on other orbitals than our DFT code's, gave the d states 1 to 9 points more of the valence edge, in one made the lowest empty state another band's, and moved the d states' centre up by up to 0.4 eV and the anion's p down by up to 0.6 in the five where those were compared, while another choice of orbitals often changes a share by 10 to 60% of itself."}, "notes": ["Our DFT code projects the states on free atoms' orbitals, made orthogonal by Löwdin's method, and our own script averages over energy, so counts and shares are approximate.", "A shell's centre is the mean energy of the middle 80% of its filled states, over all its element's atoms, and its marks are the means around their 10% and 90% points. Its count includes its share of the bonds, so a formally empty shell has one too.", "What a shell has below the lowest energy that is counted, as in the 2s bands of N, O and F, is left out, so its count can be short.", "Energies are from the Fermi level, and states are counted down to −12 eV. A shell may have gaps between its marks, so its centre is a mean and needn't be a level. Weight in a distant band can pull a mark far out, and the centre too.", "The U lowers the filled states of the shell that it acts on and raises the empty ones, so these figures depend on its size.", "Densities of states are of both spins, and are converged to about 5%, except beside narrow peaks and in dips. Those at the Fermi level are averaged over about 0.1 eV, so beside a steep edge they take in its tail.", "The rest of the states lies in shells that aren't named, such as most elements' outer s, or in no orbital, as between the atoms. Most metals' empty p shells aren't projected on, so their neighbours' counts and shares take in part of that weight.", "The remaining notes are on the crystal's structure and ground state.", "r²SCAN+U can choose the wrong magnetic order, or give one to a crystal that really has none."], "caution": "The crystal's structure or ground state is in some doubt; see the notes after the results.", "structure": {"cell": {"a": 4.41, "c": 2.925}, "sites": [["Cr", "2a", 0, 0, 0], ["O", "4f", 0.3025, 0.3025, 0]], "relaxed_in": "r²SCAN+U (U = 1 eV on Cr)", "starting_structure": "a calculated one from the Open Quantum Materials Database"}, "values": {"filled_shells": {"Cr 3d": {"electrons_per_atom": 3.9, "centre_eV": -3.4, "lower_mark_eV": -6.2, "upper_mark_eV": -0.9}, "O 2p": {"electrons_per_atom": 4.8, "centre_eV": -3.82, "lower_mark_eV": -6.1, "upper_mark_eV": -1.4}}, "states_at_the_fermi_level_per_eV_per_atom": 0.14, "mean_states_per_eV_per_atom_in_ranges_from_the_fermi_level": {"−1.5 to 0 eV": 0.47, "−0.3 to 0 eV": 0.15, "0 to 0.3 eV": 0.16, "0 to 1.5 eV": 0.22}, "shares_at_the_fermi_level_percent": {"O 2p": 53, "Cr 3d": 44, "the rest": 3}, "states_at_the_fermi_level_per_eV_per_atom_of_its_element": {"Cr 3d": 0.18, "O 2p": 0.11}}, "ground_state": {"method": "r²SCAN+U", "program": "our DFT code", "energy_above_hull_meV_per_atom": 0, "magnetic_order": "ferromagnetic"}, "notes_on_the_results": {"notes": ["Within 1.5 eV of the Fermi level the density of states, per eV and atom and averaged over about 0.1 eV, is highest (0.73) at −1.40 eV. Within 1.5 eV of the Fermi level it is lowest (0.000) at the upper end of that range.", "The remaining notes are on the crystal's structure and ground state.", "The crystal's relaxation began in space group Pnnm with 6 atoms in the primitive cell, and ended within 0.03 Å of the higher symmetry of space group P4_2/mnm.", "The electrons with a U may settle in several states, and this is the lowest that a search found in this cell.", "The crystal comes out as a metal with its U, which suits insulators: a U favours moments, and an order of charges or orbitals that would open a gap can be missed."]}, "run_times": {"this_property": ["Our DFT code, r²SCAN+U single point with density of states (6 atoms, 768 k-points, 4,950-point k-mesh for the density of states, spin-polarised): 21 s on 16 vCPUs (Intel Xeon)."]}}